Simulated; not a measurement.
{"step": "SiI3* → SiI2* + I*", "face": "tetragonal MoSi₂(112)", "about": "Part of a network of reactions for the thermal atomic layer deposition of MoSi2 on itself. The slab was cut from the crystal at rev-vdW-DF2's lattice (a = 3.215, c = 7.867 Å), and is 8.3 Å thick, with its lowest 57% of atoms held and Si outermost. In rev-vdW-DF2 it had the lowest surface energy of 19 endings of 9 low-index faces that aren't polar, each in its smallest cell, at chemical potentials midway between those of the film's equilibria with its two neighbouring solids. In rev-vdW-DF2's tests of this slab with Cl, CO and an adatom, a finer k-mesh than the energies' moved an energy of adsorption by up to 0.02 eV (1.8%), a wider cell (where the site was the same) by 0.03 eV (2.3%), and more held layers by 0.09 eV (7.4%), where the percentages are of those energies' mean size. Its outer atoms shift off their symmetric places, in patterns that lie within 0.02 eV a cell of one another. The film is taken to be this form of the crystal, though it may grow in another, or be amorphous.", "method": "Plane-wave PAW DFT in our DFT code. rev-vdW-DF2 made the structures and vibrations, from starts that learned potentials proposed, and r²SCAN+rVV10, optB88-vdW and RPBE are single points on those structures. optB88-vdW is close kin to rev-vdW-DF2, so their agreement shows little, and RPBE has no dispersion, so it binds large fragments too weakly. A star marks what is adsorbed. Each fragment is alone in its cell on a clean face, where a film that grows is crowded and rough. Energies are electronic, with no zero-point energy unless they say so. The slab is Mo24Si60, with its lowest 48 atoms held, in a cell of 1.24 nm² by 25 Å, with a dipole correction. Its k-mesh is 2×2 shifted for structures and 3×3 for energies, which are extrapolated from a Gaussian smearing of 0.2 eV. Each energy had a search for lower electronic states. rev-vdW-DF2's also tested for a magnet, and the other methods have spin only where it found one. Wavenumbers are with the slab held still, so by the reduced mass the stretch of a bond to one of its atoms is too low, by up to about half where that atom is much the lighter. Reactants and products are each at their lowest found, and apart, from runs that aren't among those timed here. Atoms count as bonded within 1.22 times the sum of their covalent radii plus 0.1 Å, and hollows of different stacking aren't told apart.", "search": "The learned potential PET-MAD began 18 scans and 40 guesses with the bonds half made, and refined the lowest, which it also tried at 24 other places. Another learned potential climbed from 32 copies of the lowest tops. DFT tried 4 of the lowest paths, and a lower one may exist. Moves between sites and conformers are taken to be faster than the step. One calculator jumped between all these structures, which is the likely cause of any warning on its trajectory's energy.", "known_errors": ["Against 15 barriers of small molecules on Ru, Rh, Ir and NiAl, derived from measurements (three are those of functionals that match molecular beams, one of them RPBE), the mean absolute error was 0.41 eV (46% of the mean size) in rev-vdW-DF2, 0.50 (55%) in r²SCAN+rVV10, 0.35 (39%) in optB88-vdW and 0.16 (18%) in RPBE. On average rev-vdW-DF2 put the 7 from the gas 0.56 eV (77%) too low, the 5 splittings on the surface 0.29 eV (31%) too low and the 3 recombinations 0.28 eV (22%) too high. In rev-vdW-DF2, 29 differences between them of over 0.2 eV (0.87 on average) were 58% off, and 86% had the right sign. So rev-vdW-DF2 missed our pass mark (0.2 eV and 25%, with differences under 50% off and 85% right in sign). RPBE met it. Trends between faces are barely tested. No measured case had a halogen, a precursor or a large ligand, or was on Mo or a silicide.", "A random 162 steps were searched again on PET-MAD alone, about three times as hard and from another seed. In rev-vdW-DF2 its top was over 0.1 eV lower (about 14% of a typical barrier) in 24, and that much higher in 11. Only 10 of the lower ones were converged saddles that lead to the products, and those were at most 0.5 eV lower.", "As a test of the program alone, VASP made r²SCAN+rVV10 single points on the same structures for 1099 steps of smaller fragments without spin. Its barriers differed from our DFT code's by a mean 0.004 eV (0.6% of their mean size), and by at most 0.03."], "outcome": "The top is a saddle that was converged on DFT's forces, with a negative curvature along its mode. DFT relaxations from its two sides gave the structures before and after it. Those could stop at 0.05 eV/Å, so either may be a shelf and no true minimum.", "top_above_the_reactants_eV": {"rev-vdW-DF2": 0.25, "r²SCAN+rVV10": 0.47, "optB88-vdW": 0.33, "RPBE": 0.45, "range": "0.22 eV, 59% of their mean size (0.22 eV without RPBE)"}, "reaction_energy_eV": {"rev-vdW-DF2": -0.5, "r²SCAN+rVV10": -0.51, "optB88-vdW": -0.41, "RPBE": -0.38, "range": "0.13 eV, 29% of their mean size (0.10 eV without RPBE)", "signs": "agree"}, "rates": {"about": "By transition-state theory, at kT/h over the highest in free energy of the top and the two sides, with no tunnelling, diffusion or count of equivalent paths. Where two fragments meet, a constant is per site, and is to be multiplied by both coverages. The adsorbate's atoms vibrate harmonically on a rigid slab, with imaginary modes and those under 50 cm⁻¹ raised to that, which understates the entropy of what is loosely bound.", "°C": [200, 300, 400], "forward": {"rev-vdW-DF2_zero_point_change_to_the_top_eV": -0.03, "rev-vdW-DF2_prefactor_over_the_top_at_300_°C_per_s": "1.1e+13", "log10_rate_constant_per_s": {"rev-vdW-DF2": [10.7, 11.2, 11.5], "r²SCAN+rVV10": [8.3, 9.2, 9.8], "optB88-vdW": [9.8, 10.4, 10.8], "RPBE": [8.6, 9.4, 10.0], "range": [2.4, 2.0, 1.7], "range_without_RPBE": [2.4, 2.0, 1.7]}}, "backward": {"rev-vdW-DF2_zero_point_change_to_the_top_eV": -0.03, "rev-vdW-DF2_prefactor_over_the_top_at_300_°C_per_s": "1.2e+13", "log10_rate_constant_per_s": {"rev-vdW-DF2": [5.3, 6.7, 7.7], "r²SCAN+rVV10": [2.9, 4.7, 6.0], "optB88-vdW": [5.4, 6.8, 7.7], "RPBE": [4.5, 6.0, 7.1], "range": [2.5, 2.1, 1.7], "range_without_RPBE": [2.5, 2.1, 1.7]}}}, "in_rev-vdW-DF2": {"apart": {"SiI3*": "Si to 1 Si", "I*": "I to 1 Si", "SiI2*": "Si to 1 Mo and 1 Si"}, "along_the_path": {"before": {"eV_against_the_top_on_the_structures_mesh": -0.12, "parting_I1–Si2_Å": 2.62, "bonded": "I to 1 Si (×2); Si to 1 Si"}, "top": {"eV_against_the_top_on_the_structures_mesh": 0.0, "parting_I1–Si2_Å": 3.19, "bonded": "I to 1 Si (×2); Si to 1 Si"}, "after": {"eV_against_the_top_on_the_structures_mesh": -0.86, "parting_I1–Si2_Å": 4.41, "bonded": "I to 1 Si (×3); Si to 1 Mo and 2 Si"}}, "at_the_top": {"bonds_to_the_slab_Å": {"I1–Si(s)": [2.61], "Si2–Si(s)": [2.41], "I4–Si(s)": [2.79]}, "own_bonds_Å": {"Si2–I3": 2.58, "Si2–I4": 2.68}, "bader_charge_e": -0.5, "bader_charges_e": {"I1": -0.39, "Si2": 0.57, "I3": -0.36, "I4": -0.32}, "work_function_eV": {"clean": 4.58, "with_it": 4.69}, "largest_move_of_a_slab_atom_Å": 0.15, "wavenumbers_cm-1": "89i 15 28 31 36 42 46 63 85 116 238 308", "structure_Å": "I1 0.00 0.00 2.69; Si2 0.50 -2.99 1.68; I3 -0.96 -4.61 3.06; I4 2.96 -3.10 2.75; Si(s) 0.12 0.36 0.11; Si(s) 0.82 -2.01 -0.50; Si(s) 3.47 -2.96 0.01"}}, "doubts": ["Some of these results are doubtful; see the notes after them."], "notes_on_the_results": {"doubts": ["SiI2* has a pose 0.12 eV lower in rev-vdW-DF2 that counts as broken, though its Si–I distance is only 3.30 Å, so its energy depends on where a bond is taken to end."]}, "run_times": ["a search for a fragment's poses with the learned potential PET-MAD (88 atoms): 371 s on 16 vCPUs (AMD EPYC).", "a search for a step's saddles with the learned potential PET-MAD (88 atoms): 617 s on 16 vCPUs (AMD EPYC).", "rev-vdW-DF2 search for a saddle and its ends in our DFT code, with the learned potential PET-MAD choosing the steps, 2 runs (88 atoms): 575 to 1,095 s each on 16 vCPUs (AMD EPYC).", "rev-vdW-DF2 relaxation of a slab in our DFT code (84 atoms): 23 s on 16 vCPUs (AMD EPYC).", "rev-vdW-DF2 single point on a slab in our DFT code, with a search for lower electronic states, 3 runs (84 to 88 atoms): 16 to 324 s each on 16 vCPUs (AMD EPYC).", "r²SCAN+rVV10 single point on a slab in our DFT code, with a search for lower electronic states, 2 runs (84 to 88 atoms): 92 to 94 s each on 16 vCPUs (AMD EPYC).", "optB88-vdW single point on a slab in our DFT code, with a search for lower electronic states, 2 runs (84 to 88 atoms): 29 to 47 s each on 16 vCPUs (AMD EPYC).", "RPBE single point on a slab in our DFT code, with a search for lower electronic states, 2 runs (84 to 88 atoms): 41 to 46 s each on 16 vCPUs (AMD EPYC).", "searches for saddles and their ends with a learned potential, and not DFT (88 atoms): 16 s on one shared H100.", "rev-vdW-DF2 force constants of an adsorbate by finite differences in our DFT code (88 atoms): 368 s on 16 vCPUs (AMD EPYC)."]}